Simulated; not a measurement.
{"formula": "TaRuTe4", "space_group": "Pmn2_1", "property": "one free layer's structure and bands, and the energy to peel it off the crystal", "method": {"name": "r²SCAN+rVV10", "program": "dft", "known_error": "In our tests its exfoliation energies lay within the wide scatter of measurements for three crystals and 35% under the one measurement for a fourth, and of gapless layers only graphene has been compared, whose work function it put 0.3 eV too low."}, "notes": ["The layer's values leave out spin–orbit coupling.", "The shortest contact between the crystal's layers is Te–Te.", "The layer was relaxed with about 14 Å of vacuum between its images, keeping its symmetry, and wasn't tested for distortions or unstable vibrations. Its cell is converged to about 0.3% by its stress, with any steps made between relaxations in fixed cells.", "The space group and the ground state are the bulk crystal's, as are the sizes of the errors in the later notes, though their warnings about the method hold for the layer too."], "values": {"exfoliation_energy_meV_per_Å2": 23.6, "exfoliation_energy_meV_per_atom": 92, "layer_band_gap_eV": 0.0, "layer_states_at_fermi_level_per_eV_per_atom": 0.27, "layer_work_function_eV": 4.83, "layer_magnetic_order": "none", "layer_thickness_between_outermost_nuclei_Å": 4.1, "layer_strain_when_freed_percent": {"least": -1.7, "greatest": -0.8}, "layer_spacing_in_the_crystal_Å": 6.68, "shortest_contact_between_layers_Å": 3.78}, "structure": {"free_layer": {"layer_group_in_its_standard_setting": "p2_1/m11", "cell": {"a": 3.67, "b": 12.392, "gamma": 90.0}, "columns": ["element", "x", "y", "height_Å"], "atoms": [["Ru", 0.75, 0.3477, -0.07], ["Ru", 0.25, 0.6523, 0.07], ["Ta", 0.75, 0.8365, -0.116], ["Ta", 0.25, 0.1635, 0.116], ["Te", 0.25, 0.7851, -2.049], ["Te", 0.25, 0.3065, -1.905], ["Te", 0.75, 0.0444, -1.5], ["Te", 0.75, 0.5388, -1.387], ["Te", 0.25, 0.4612, 1.387], ["Te", 0.25, 0.9556, 1.5], ["Te", 0.75, 0.6935, 1.905], ["Te", 0.75, 0.2149, 2.049]], "relaxed_in": "r²SCAN+rVV10"}, "bulk_crystal": {"cell": {"a": 3.733, "b": 12.491, "c": 13.365}, "sites": [["Ru", "2a", 0, 0.0362, 0], ["Ru", "2a", 0, 0.2681, 0.4858], ["Ta", "2a", 0, 0.5511, 0.0022], ["Ta", "2a", 0, 0.7809, 0.4871], ["Te", "2a", 0, 0.0739, 0.3946], ["Te", "2a", 0, 0.1692, 0.8436], ["Te", "2a", 0, 0.3418, 0.1025], ["Te", "2a", 0, 0.3987, 0.6456], ["Te", "2a", 0, 0.5718, 0.3901], ["Te", "2a", 0, 0.6892, 0.8487], ["Te", "2a", 0, 0.8419, 0.0897], ["Te", "2a", 0, 0.9224, 0.6369]], "relaxed_in": "r²SCAN+rVV10", "starting_structure": "a calculated one from the Materials Project"}}, "ground_state": {"method": "r²SCAN+rVV10", "program": "dft", "energy_above_hull_meV_per_atom": 26, "magnetic_order": "none"}, "run_times": {"this_property": ["r²SCAN+rVV10 single point, 15 runs: from 12 s (12 atoms, 75 k-points, cell with vacuum) to 2.8 min (24 atoms, 375 k-points) on 16 vCPUs (AMD EPYC), summing to 25 min.", "r²SCAN+rVV10 relaxation in a fixed cell, 4 runs (12 atoms, 75 k-points, cell with vacuum): from 33 s (5 steps) to 39 s (7 steps) on 16 vCPUs (AMD EPYC), summing to 2.3 min.", "r²SCAN+rVV10 single point with band energies (12 atoms, 75 k-points, bands at 116 k-points, cell with vacuum): 46 s on 16 vCPUs (AMD EPYC).", "Together these used 7.6 vCPU-hours."]}}